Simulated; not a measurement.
{"property": "XPS core-level shifts at a defect", "host": "α-quartz SiO₂", "formula": "SiO2", "space_group": "P3_221", "defect": "C on a site of Si next to a vacancy of O", "symbol": "C_Si–v_O(+2)", "charge": 2, "series": ["Core-level shifts of C in α-quartz SiO₂", "Core-level shifts of the host's atoms around a guest on a site of Si next to a vacancy of O in α-quartz SiO₂"], "method": "Every value is calculated by DFT, and not measured, in the plane-wave PAW program VASP 6.6.1. The cell has 144 sites, on a lattice from r²SCAN in our DFT code, with one mean-value k-point, a cutoff of 410 eV and the PAW files C, O and Si_GW. The start is the lowest state of this charge in an earlier search of many sites, shapes and spins, in r²SCAN and HSE06. Its relaxation is in the meta-GGA r²SCAN, as a closed shell. That state's bonds, charges and core levels are used to choose at most three atoms, within 5.5 Å of the defect. On that structure, r²SCAN, the screened hybrid HSE06 and the GGA PBEsol give each one's binding energy as the difference of two total energies (ΔSCF), without and with a whole core hole. Its electron leaves the cell, the valence electrons relax, and the atoms and the other core electrons are held. The hole has no spin, and there is no spin–orbit coupling. Such an energy holds a constant of the PAW file, so only its shift is given, from a reference in the same supercell. Our own code aligns each cell with the perfect one by its far atoms' core levels, and takes out the potential of a charged defect's images, as Kumagai and Oba's point charges (Phys. Rev. B 89, 195205) in the crystal's calculated static permittivity. Bader charges are from critic2, with the smooth valence density summed in the whole density's basins, so they can differ from all-electron ones. The warm-ups start from neutral atoms' density, which in a charged cell draws a harmless warning from VASP's mixer (BRMIX).", "definitions": "A positive shift is to a higher binding energy. It's that between two peaks of one sample, with one Fermi level, in the limit of few defects. A defect that moves the Fermi level also moves all the peaks together, which isn't counted. A charged defect's own potential is counted, with no screening by free carriers or by a nearby defect of the other sign. The initial-state part is from the Kohn–Sham core level in the ground state, and the screening part is the rest, which is negative where the electrons screen the hole better than at the reference. The final state is the one that an SCF with a closed shell reached, and there are no satellites, widths or intensities. Few atoms lie beside a dilute defect, so a shift doesn't show that its peak could be seen. A small v is a vacancy.", "lab_check": "This method missed its lab check, whose mark was a mean miss of 25%. On 36 shifts of a host's atom with one or two known bonds changed, r²SCAN's mean miss was 0.63 eV, or 56% of the measured shifts' mean size (59% in HSE06 and 52% in PBEsol). Of the 34 that were measured at 0.3 eV or more, it gave 33 the right sign and 1 almost no shift, but it gave the smaller shift of Si–H in silicon the wrong sign. All are lines of O, C, Si, Ge or As, so no metal's line was checked, and none was measured at a lone defect in a bulk crystal. They are of the same bond at a surface, at an interface or in a film, where its strain, screening and charge differ. Our shift was too large in 13 of the 14 where our defect was charged (mostly O–H), and too small in 15 of the 22 where it was neutral. On 6 shifts between two forms of a guest, mostly in heavily doped or implanted samples, r²SCAN's mean miss was 2.55 eV (89%), with every sign right. Most of that miss is from two shifts in SiO₂ between forms of opposite charge, which it made about 2.5 times too large.", "known_error": "In our tests in r²SCAN, a cell about twice as large moved 35 shifts at 16 charged defects by a mean 0.02 eV (1.5% of their mean size) and at most 0.08, and 12 shifts at 6 neutral ones by a mean 0.04 eV (6%) and at most 0.15, at a deep defect in silicon. A cutoff of 600 eV with harder PAW files for the light elements moved 20 shifts by a mean 0.01 eV (0.7%). Like atoms' core levels in the perfect cells differ by up to 0.04 eV, and mostly by under 0.01, so a shift of under 0.1 eV means little. Searching 61 defects again, with three times the random moves, found a lower state at 7 of their 183 stable charges (4%).", "notes": ["In r²SCAN the core levels of the atoms far from C_Si–v_O(+2) scatter by 0.16 eV, so its alignment is less sure, and any error in that moves all its shifts alike."], "lines": [{"line": "C 1s", "atom": "C1", "which": "the defect's own C", "neighbours_in_r²SCAN": "3 O at 1.27 to 1.29 Å", "Bader_charge_in_r²SCAN_e": 2.4, "against": "the line of C_Si(0) in the same crystal", "note": "With the hole the lowest empty level lies only 0.04 eV in r²SCAN above the highest filled one, at this k-point, and the far atoms feel only part of the charge that they do of a hole in the perfect crystal (53% in r²SCAN). So some charge may have fallen towards that hole, or another final state may lie close by, and this shift is less sure.", "shift_eV": {"r²SCAN": 1.69, "HSE06": 1.98}, "no_value": {"PBEsol": "With the core hole, the electrons didn't pass our tests of convergence."}, "agreement_between_methods": "The two methods agree on the sign. They span 0.29 eV, or 16% of their mean size.", "parts_in_r²SCAN_eV": {"initial_state": 1.77, "screening": -0.08}, "alignment_and_images_included_in_r²SCAN_eV": 1.28, "reference_sites_in_r²SCAN": [{"neighbours": "4 O at 1.39 to 1.40 Å", "Bader_charge_e": 2.32}]}, {"line": "O 1s", "atom": "O5", "which": "the O whose bonds the defect changes most, or one of several such, which is on or near a site of its own, 1.3 Å from the nearest part of the defect", "neighbours_in_r²SCAN": "1 C at 1.29 Å and 1 Si at 1.73 Å", "Bader_charge_in_r²SCAN_e": -1.33, "against": "the line of O in the perfect crystal", "shift_eV": {"r²SCAN": 3.61, "HSE06": 3.68, "PBEsol": 3.52}, "agreement_between_methods": "The three methods agree on the sign. They span 0.16 eV, or 4% of their mean size.", "parts_in_r²SCAN_eV": {"initial_state": 3.7, "screening": -0.09}, "alignment_and_images_included_in_r²SCAN_eV": 1.23, "reference_sites_in_r²SCAN": [{"neighbours": "2 Si at 1.61 to 1.62 Å", "Bader_charge_e": -1.62}]}, {"line": "O 1s", "atom": "O9", "which": "of the O at and around the defect, the one with the largest initial-state shift, which is on or near a site of its own, 1.8 Å from the nearest part of the defect", "neighbours_in_r²SCAN": "3 Si at 1.77 to 1.81 Å", "Bader_charge_in_r²SCAN_e": -1.65, "against": "the line of O in the perfect crystal", "shift_eV": {"r²SCAN": 3.5, "HSE06": 3.55, "PBEsol": 3.41}, "agreement_between_methods": "The three methods agree on the sign. They span 0.14 eV, or 4% of their mean size.", "parts_in_r²SCAN_eV": {"initial_state": 3.89, "screening": -0.39}, "alignment_and_images_included_in_r²SCAN_eV": 1.16, "reference_sites_in_r²SCAN": [{"neighbours": "2 Si at 1.61 to 1.62 Å", "Bader_charge_e": -1.62}]}], "structure_in_r²SCAN": {"shape": "One C lies 0.75 Å from a 4-fold site of Si, with 3 O at 1.27 to 1.29 Å. One Si lies between the sites, with 4 O at 1.58 to 1.81 Å. A 2-fold site of O is empty, 2.35 Å from the C and 3.01 Å from the Si. A 4-fold site of Si is empty, 3.75 Å from the C and 1.40 Å from the Si. The two empty sites are 1.62 Å apart. Those two atoms are 5.09 Å apart.", "largest_force_eV_per_Å": 0.03, "triplet_above_the_closed_shell_at_this_structure_and_k_point_eV": 5.61, "nearest_and_most_shifted_atoms": {"columns": "atom, x, y and z (Å from the defect's middle), Bader charge (e), and initial-state shift (eV; C 1s, O 1s and Si 2p) from its own site in the perfect crystal, or for one of the defect's own atoms from its reference", "rows": ["C1 1.138 -2.008 1.530 +2.40 +1.77", "Si2 -1.257 1.290 -1.513 +3.21 +2.35", "O3 0.172 -1.799 2.334 -1.37 +3.77", "O4 2.325 -1.628 1.852 -1.36 +3.57", "O5 0.944 -2.558 0.382 -1.33 +3.70", "O6 -1.600 1.938 -0.110 -1.61 +1.87", "O7 -1.661 -0.241 -1.588 -1.60 +1.82", "O8 0.265 1.475 -1.974 -1.60 +1.89", "O9 -2.188 2.272 -2.721 -1.65 +3.89", "Si10 2.046 -3.575 -0.490 +3.23 +2.02", "Si11 3.484 -1.823 3.089 +3.23 +1.97", "Si12 -1.386 -1.638 2.999 +3.24 +2.15", "Si13 1.081 2.785 -2.507 +3.23 +1.49", "O14 2.933 -4.193 0.692 -1.61 +1.47", "O15 -4.265 1.273 -1.600 -1.61 +1.62", "Si16 -3.861 2.655 -2.284 +3.22 +2.16", "Si17 -1.367 2.914 -4.152 +3.21 +2.15"]}, "references": {"C_Si(0)": "One C lies on a 4-fold site of Si, with 4 O at 1.39 to 1.40 Å."}, "primitive_cell_Å": ["4.9192 0.0000 0.0000", "-2.4596 4.2602 0.0000", "0.0000 0.0000 5.4160"], "supercell_matrix": [[-2, 1, 0], [-2, -3, 0], [2, 1, 2]], "nearest_image_Å": 13}, "run_times": ["r²SCAN relaxation in VASP, with core levels and a triplet's single point, 2 runs (143 to 144 atoms): 675 to 1,270 s each on 16 vCPUs (AMD EPYC).", "r²SCAN relaxation of the perfect cell in VASP, with core levels and Bader charges (144 atoms): 271 s on 16 vCPUs (Intel Xeon).", "r²SCAN single point in VASP, and its Bader charges in critic2, 3 runs (143 to 144 atoms): 191 to 250 s each on 16 vCPUs (AMD EPYC).", "r²SCAN single points without a core hole and with each, in VASP, from a semilocal warm-up, 3 runs (143 to 144 atoms): 248 to 1,903 s each on 16 vCPUs (AMD EPYC).", "HSE06 single point without a core hole, in VASP, from a semilocal warm-up, 3 runs (143 to 144 atoms): 511 to 624 s each on 16 vCPUs (AMD EPYC).", "HSE06 single point with a core hole, in VASP, from a semilocal warm-up, 5 runs (143 to 144 atoms): 548 to 1,521 s each on 16 vCPUs (AMD EPYC, Intel Xeon).", "PBEsol single points without a core hole and with each, in VASP, from a semilocal warm-up, 3 runs (143 to 144 atoms): 157 to 1,036 s each on 16 vCPUs (AMD EPYC).", "PBEsol single point without a core hole, in VASP, from a semilocal warm-up (144 atoms): 74 s on 16 vCPUs (Intel Xeon)."]}